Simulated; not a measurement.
{"property": "binding of a point defect to a dislocation", "host": "GaP", "host_structure": "zinc-blende", "dislocation": "90° Shockley partial", "burgers_vector": "1/6⟨112⟩, 2.23 Å long", "line": "⟨110⟩", "glide_plane": "{111}", "core": "P core", "form": "glide set, with the double-period reconstruction", "defect": "interstitial Li", "series": ["Interstitials at the 90° Shockley partial (P core; double period) in GaP, by defect", "Interstitial Li at the dislocations of GaP, by dislocation"], "definition": "The defect's energy in the perfect crystal less that at its best place found at the core, each over the same cell without it, so that a positive value means attraction. The defect is defined by the atoms added and removed, and may take any shape. The main value has the Fermi level at the middle of each method's own gap, and on each side the charge that HSE06 makes stable there, among those found. The cores' own bands keep their filling.", "cell": "A periodic cell of 576 atoms, 15.4 Å long along the line, has two straight dislocations of opposite sign, joined by a ribbon of intrinsic stacking fault. Each lies 19 Å from the nearest other, and the cell was strained to cancel its mean stress, except along the line. The two cores are chemically unlike, and can carry opposite charges, which shifts each one's electrostatic potential. One dislocation takes the defect.", "method": "Plane-wave PAW DFT in our DFT code, at 0 K, with no vibrations or spin–orbit coupling. Every run has a cutoff of 330 eV (the middle of its fade, and below the program's default for many elements) and Gaussian smearing of 0.01 eV. r²SCAN relaxed the structures, at its own lattice. The values in HSE06 and a dielectric-dependent r²SCAN hybrid (10.7% exact exchange, which is 1/ε∞ in r²SCAN) are single points on those. Each supercell's energy follows our DFT code's search for lower electronic states, magnetic ones included. The reference is a perfect supercell of 576 atoms with the same length along the line. Forces are under 0.02 eV/Å, at the k-point (¼, ¼, ¼). Charged cells have Kumagai and Oba's correction, with r²SCAN's static permittivity (a mean of 11.4), and the two cells are aligned by the potential at the atoms farthest from the cores. A charge counts only where our own test finds its carriers bound to the defect, and not spread through the cell or along a core. A carrier that only a hybrid's own relaxation would trap is missed.", "search": "At the core the learned potential PET-MAD made 96 relaxations, from unlike hollows and other places and from random leaps. At each charge of the main search another learned potential relaxed 76 starts. In 256 more in all, the interstitial had changed places with a near atom. DFT relaxed 51 structures: the lowest of those, and at other charges its own lowest and some with a bond opened, and some for their likeness to the crystal's best, and some from forms that were found for like defects or in other cells. The perfect crystal was searched likewise, with 9 in DFT.", "known_errors": "This kind of calculation missed its small check against measurements. In Si, r²SCAN binds neutral O 44% and neutral B 90% more strongly than measured, and neutral Au 53% more weakly, though measurements average over sites. A weaker check of sites, mostly against images of nitride alloys, passed with 9 of 10: in eight cases in GaN, AlN and diamond (four from one experiment) r²SCAN puts the solute on the observed side of the core, as its size alone would, and in GaN it picks the dislocation that gathers more Al, but not the one that gathers more Mg. Binding energies in other hosts, and the charge levels, are unchecked. In 15 repeats, a cell with 1.8 times the atoms changed r²SCAN's binding by 0.025 eV (3%) on average, and by up to 0.08 eV (20%) for a charged dopant in GaAs. In 5, a longer line changed it by 0.016 eV (1%) on average. In 29 random cases, two searches from different seeds, one twice as wide and neither with exchanges of atoms, gave main values within 0.05 eV in 25. For a vacancy and an interstitial in SiC they differed by 0.6 and 0.7 eV (19 and 66%). In 6 cases the energy at some charge differed by over 0.1 eV, so the other charges and the levels are less sure. On 67 bindings in 14 semiconductors, r²SCAN in VASP differed by 0.024 eV (2%) on average, and at most by 0.18 eV (43%), for Cu in InP. That leaves out five in which VASP ended in another spin state, and those in which it gave no value. In 58 tests of r²SCAN, PBEsol and RPBE on small cells, these settings gave forces within 0.5% of those at 600 eV with the default cores.", "doubts": ["A charged defect's binding here includes the electrostatic potential of a charged line, which depends on the distance to the other core, and in a real crystal on its screening.", "Some of these results are doubtful; see the notes after them."], "charge": {"at_the_core": -1, "in_the_perfect_crystal": 1}, "binding_energy_eV": {"r²SCAN": 0.98, "HSE06": 0.73, "dielectric-dependent r²SCAN hybrid": 0.94}, "agreement": "All find attraction. They span 0.25 eV, or 28% of their mean size.", "by_charge": {"+3": {"r²SCAN at the core": "changes the other dislocation's bonds, probably by passing carriers to it", "r²SCAN in the perfect crystal": "leaves holes in a band"}, "+1": {"r²SCAN at the core": "4 P + 6 Ga at 2.45–3.04 Å, 0.0 μB", "r²SCAN in the perfect crystal": "4 P + 6 Ga at 2.39–2.79 Å, 0.0 μB", "binding_eV": {"r²SCAN": -0.05, "HSE06": -0.07}}, "0": {"r²SCAN at the core": "4 P + 3 Ga at 2.38–2.91 Å, 1.0 μB", "r²SCAN in the perfect crystal": "leaves electrons in a band"}, "−1": {"r²SCAN at the core": "4 P + 3 Ga at 2.29–2.85 Å, 0.0 μB", "r²SCAN in the perfect crystal": "3 P + 4 Ga at 2.35–2.76 Å, 0.0 μB, and metastable, as freeing carriers to a band gains 0.60 eV"}, "−2": {"r²SCAN at the core": "4 P + 3 Ga at 2.29–2.77 Å, 1.0 μB", "r²SCAN in the perfect crystal": "not calculated"}, "−3": {"r²SCAN at the core": "4 P + 3 Ga at 2.30–2.86 Å, 0.0 μB", "r²SCAN in the perfect crystal": "not calculated"}}, "charge_levels": {"about": "Transitions between the charges that count, in eV above the perfect crystal's valence edge, so with no shallow, hydrogen-like ones. HSE06 has only the charges that r²SCAN makes stable, or nearly so, in or near its gap, at the core or in the crystal. The core's are given only within the window in which the clean core stays neutral, as judged by the clean array's bands and by opening a bond to trap two carriers. Here it's narrowed by a deeper trap, which separate runs found by relaxing a guest's charged form without the guest.", "r²SCAN": {"crystal's_gap": 1.85, "in_the_perfect_crystal": "none found", "window": [0.45, 0.92], "at_the_core": {"−1/−3": 0.87}, "binding_eV_with_the_Fermi_level_at_the_window's_ends": [0.03, 1.06]}, "HSE06": {"crystal's_gap": 2.23, "in_the_perfect_crystal": "none found", "window": [0.52, 1.25], "at_the_core": {"+1/−1": 0.72, "−1/−3": 1.19}, "binding_eV_with_the_Fermi_level_at_the_window's_ends": [-0.07, 1.12]}}, "by_place": {"about": "r²SCAN's binding at each unlike place that it relaxed, with the charge +1 there and in the perfect crystal. It leaves out 1 where the defect didn't hold that charge or the other dislocation changed, which may be lower.", "columns": ["x from the core's middle (Å)", "y", "the clean site's volume (% over the crystal's)", "nearest atoms", "binding (eV)"], "rows": [[8.2, 1.9, 0.9, "4 P + 6 Ga at 2.45–3.04 Å", -0.05], [-2.1, 2.0, 4.5, "5 P + 5 Ga at 2.48–3.07 Å", -0.07], [-3.3, 5.4, 2.5, "4 P + 6 Ga at 2.40–2.85 Å", -0.09], [-5.7, 2.3, 2.5, "4 P + 6 Ga at 2.39–2.89 Å", -0.14], [1.4, 1.9, 5.1, "5 P + 6 Ga at 2.53–3.13 Å", -0.19], [5.3, -1.3, -0.3, "6 P + 5 Ga at 2.46–3.03 Å", -0.25], [-1.0, -4.2, -3.6, "4 P + 6 Ga at 2.34–2.89 Å", -0.26], [-1.0, -4.2, -3.3, "4 P + 5 Ga at 2.33–2.79 Å", -0.31]]}, "structures_in_r²SCAN": {"about": "Of the main states. Atoms are given in Å from the guest, with z along the line, and at the core y normal to {111}. The crystal's nearest neighbours are 2.36 Å apart. An interstitial's clean site is the six nearest atoms of the clean cell. A Löwdin charge depends on its basis, and suits only a comparison of the two places.", "clean_core": {"period_ang": 7.71, "in_7.71_ang_of_line": {"rings_of_3_4_5_or_7_atoms": {"5": 4, "7": 8}, "atoms_without_their_four_usual_neighbours": {"P bonded to 3 Ga and 1 P": 4}}, "shortest_and_longest_bonds_ang": {"Ga–P": [2.29, 2.49], "P–P": [2.25, 2.25]}, "least_and_greatest_bond_angle_deg": [93, 133]}, "at_the_core": {"ang_from_the_core's_middle": 2.3, "side": "away from the extra half-plane (stretched)", "clean_site's_Voronoi_volume_percent_over_the_crystal's": 2.0, "electron's_potential_energy_at_the_clean_site_over_the_far_atoms'_eV": -0.58, "nearest_atoms": "4 P + 3 Ga at 2.29–2.85 Å", "host_atoms_that_moved_over_0.3_bonds": 5, "Lowdin_charge_e": 0.74, "moment_added_to_the_cell_muB": 0.0, "charge_correction_eV": 0.07, "atoms": ["Li 0.00 0.00 0.00", "P -1.36 -1.69 -0.73", "P 1.36 -1.63 0.99", "P 1.81 1.52 -0.89", "P -1.76 1.50 1.14", "Ga 0.67 2.34 1.12", "Ga 2.49 -0.86 -0.93", "Ga -2.43 -0.87 1.21", "Ga -2.37 -0.79 -2.58", "P -1.84 1.56 -2.71", "Ga 0.49 2.30 -2.77", "Ga 2.40 -0.77 2.85", "Ga -2.93 2.38 -0.78", "P 1.88 1.58 3.02"]}, "in_the_perfect_crystal": {"nearest_atoms": "4 P + 6 Ga at 2.39–2.79 Å", "host_atoms_that_moved_over_0.3_bonds": 0, "Lowdin_charge_e": 0.77, "moment_added_to_the_cell_muB": 0.0, "charge_correction_eV": 0.07, "atoms": ["Li 0.00 0.00 0.00", "P -1.13 0.80 -1.95", "P 0.00 -2.40 0.00", "P 2.26 0.80 0.00", "P -1.13 0.80 1.96", "Ga -1.14 -1.61 -1.97", "Ga 1.14 1.61 -1.97", "Ga 2.28 -1.61 0.00", "Ga -1.14 -1.61 1.97", "Ga 1.14 1.61 1.97", "Ga -2.28 1.61 0.00"]}}, "notes_on_the_results": {"doubts": ["Atoms over two bonds from the defect moved by up to 1.2 Å, so the core has shifted or been rebuilt, and the value holds for one defect in each 15 Å of line.", "In r²SCAN the clean cell would itself take up charge at that Fermi level, so the neutral line isn't the true reference there."]}, "run_times": ["r²SCAN relaxation of the host alone in the dipole's cell, with a search for lower electronic states, in our DFT code (576 atoms): 44 s on one H200.", "a search of a defect's sites and shapes, with the learned potential PET-MAD, 2 runs (576 atoms): 285 to 536 s each on 16 vCPUs (AMD EPYC).", "r²SCAN relaxation of the defect in the dipole's cell, with a search for lower electronic states, in our DFT code, 51 runs (577 atoms): 43 to 383 s each on one H100.", "relaxations with a learned potential, and not DFT, 15 runs (577 atoms): 4 to 26 s each on one shared H100.", "r²SCAN relaxation of the host after the guest has left, in the dipole's cell, with a search for lower electronic states, in our DFT code, 6 runs (576 atoms): 54 to 88 s each on one H100.", "HSE06 single point of the defect in the dipole's cell, with a search for lower electronic states, in our DFT code, 4 runs (577 atoms): 89 to 99 s each on one H100.", "HSE06 single point of the host alone in the dipole's cell, with a search for lower electronic states, in our DFT code (576 atoms): 79 s on one H200.", "r²SCAN relaxation of carriers that the clean core traps, in the dipole's cell, with a search for lower electronic states, in our DFT code, 2 runs (576 atoms): 50 to 233 s each on one H100.", "HSE06 single point of carriers that the clean core traps, in the dipole's cell, with a search for lower electronic states, in our DFT code (576 atoms): 93 s on one H100.", "dielectric-dependent r²SCAN hybrid single point of the defect in the dipole's cell, with a search for lower electronic states, in our DFT code (577 atoms): 116 s on one H100.", "dielectric-dependent r²SCAN hybrid single point of the host alone in the dipole's cell, with a search for lower electronic states, in our DFT code (576 atoms): 105 s on one H200.", "r²SCAN relaxation of the host alone in the perfect supercell, with a search for lower electronic states, in our DFT code (576 atoms): 35 s on one H200.", "r²SCAN relaxation of the defect in the perfect supercell, with a search for lower electronic states, in our DFT code, 9 runs (577 atoms): 43 to 89 s each on one H100.", "HSE06 single point of the defect in the perfect supercell, with a search for lower electronic states, in our DFT code, 2 runs (577 atoms): 93 to 94 s each on one H100.", "HSE06 single point of the host alone in the perfect supercell, with a search for lower electronic states, in our DFT code (576 atoms): 79 s on one H200.", "dielectric-dependent r²SCAN hybrid single point of the defect in the perfect supercell, with a search for lower electronic states, in our DFT code (577 atoms): 127 s on one H100.", "dielectric-dependent r²SCAN hybrid single point of the host alone in the perfect supercell, with a search for lower electronic states, in our DFT code (576 atoms): 112 s on one H200."]}